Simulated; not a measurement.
{"step": "O–H → H on another O, sought towards the channel's middle, in a cell of charge +1", "site": "one of the stack's own O atoms", "place": "3.8 Å into the amorphous Al₂O₃ from interface 1, SnO(001) under amorphous Al₂O₃", "stack": "amorphous Al₂O₃ on SnO(001)", "series": ["a proton's hop in amorphous Al₂O₃, towards the channel's middle, in a stack of amorphous Al₂O₃ on SnO(001), by its depth at interface 1, SnO(001) under amorphous Al₂O₃"], "model": "The clean cell has 221 atoms and is 10.7 × 10.7 Å in the plane. It repeats 15 Å of SnO and 13 Å of amorphous Al₂O₃, with no vacuum. The periodic stack has 15 Å of SnO(001), at its own lattice, and 13 Å of amorphous Al₂O₃, with two abrupt interfaces and no hydrogen. The glass was melted and quenched between the crystal's faces, with springs to keep the crystal whole, on the learned potential NEP89, and then annealed on the learned potential PET-MAD, while a restraint kept the layers from polarising along the normal. This one was chosen from 8 that r²SCAN+rVV10 relaxed, by their energies, gaps, built-in fields and odd coordinations. r²SCAN+rVV10 aged it by keeping whichever of 350 local disturbances lowered it, and relaxed its atoms and its period. Every Sn keeps its four O neighbours, and the outer ones' lone pairs face the glass. Three of those bond to Al, at 2.65 to 2.96 Å, and no other bond crosses. The disorder of so small a cell leaves a built-in field of about 0.2 V/nm in the SnO, in r²SCAN+rVV10. It is one model of many possible local structures.", "method": "Plane-wave PAW DFT in our DFT code, with waves that fade out about a cutoff of 510 eV and end at 561, the one k-point (¼, ¼, ¼) and 0.01 eV of Gaussian smearing. A model of springs sketched routes for this step, with its possible partners and the sides from which they meet. A learned potential followed those, and proposed 3 routes. The meta-GGA r²SCAN took a single point at each one's top, and relaxed the ends of the lowest 2, with all atoms free in a fixed lattice. It ran a climbing-image nudged elastic band of five inner images on 1 of them. The screened hybrid HSE06 then relaxed that route's ends and band again. The values in the double range-separated hybrid HISS are single points on HSE06's structures. In this stack r²SCAN has rVV10 and HSE06 has D3(BJ), and the others have no dispersion. A charge's periodic images are removed by this study's own solution of Komsa and Pasquarello's model for layered dielectrics. A band edge is the bulk's in the same functional, lined up by the potential in its layer. Every functional's start, top and end were solved with a search for lower electronic states. This is one step at one site of one model, and another mechanism can be lower. The energies have no vibrations, tunnelling or temperature.", "known_errors": "Against 10 measured activation energies of H₂'s reaction with dangling bonds and of the H's loss, with zero-point terms, HSE06 was 0.35 eV off on average (16% of their size). That missed our marks, but beat predicting no change between like cases. The others' mean misses were: HISS 0.36 eV (17%), r²SCAN 0.39 eV (18%). At the Si and Ge of a channel, its barriers counted from H₂ in the gas were on average 0.33 eV too low (21%), and its energies to free an H atom 0.48 eV too high (18%). Some of the measured barriers count from H₂ dissolved in the oxide, which could move that first error by 0.1 eV (6%) either way. Those are all in Si, SiGe, SiC or SiO₂, and no other material's, passivant's or step's energy was checked. In 162 cases drawn at random, a wider search from another seed found a top over 0.1 eV lower in r²SCAN for 11, by up to 1.05 eV (65% of its barrier). In 124 cases, VASP's r²SCAN barrier on the same structures differed by 0.01 eV on average (0.9%).", "conventions": "The reaction energy is the end's less the start's. Each is this route's own local minimum, with the reactants or the products side by side, and their lowest form can lie well under it. Atoms keep their numbers in the clean stack, but for added ones and the site's own H, which follow those, and z runs across the layers. Each near atom is given in one periodic image, so a bond may cross the cell's edge. An IAO charge is an atom's charge in our DFT code's intrinsic atomic orbitals. This thin cell's gap is wider than the bulk's, so it can hold a carrier on atoms that it would leave in a thick layer.", "bonds_in_HSE06": {"broken": ["O189–H222"], "formed": ["O209–H222"]}, "barrier_eV": {"HSE06": 0.24, "HISS": 0.29, "r²SCAN": 0.25}, "reverse_barrier_eV": {"HSE06": 2.08, "HISS": 2.18, "r²SCAN": 2.06}, "reaction_energy_eV": {"HSE06": -1.83, "HISS": -1.89, "r²SCAN": -1.82}, "agreement_of_the_functionals": {"spread_of_the_barrier": "0.05 eV, or 21% of HSE06's barrier", "all_give_the_reaction_energy_one_sign": true}, "paths": {"HSE06": {"distance_along_it_angstrom": [0.0, 0.95, 1.73, 2.62, 3.59, 4.43, 5.26], "uncorrected_energy_eV": [0.0, 0.24, -0.63, -1.23, -1.52, -1.77, -1.85], "lengths_angstrom": {"O189–H222": [0.98, 1.1, 1.97, 2.75, 3.33, 3.58, 3.57], "O209–H222": [2.3, 1.39, 0.98, 0.97, 0.97, 0.97, 0.97]}}, "r²SCAN": {"distance_along_it_angstrom": [0.0, 0.95, 1.82, 2.75, 3.54, 4.52, 5.34], "uncorrected_energy_eV": [0.0, 0.24, -0.66, -1.25, -1.47, -1.76, -1.83], "lengths_angstrom": {"O189–H222": [0.98, 1.12, 2.07, 2.86, 3.32, 3.6, 3.57], "O209–H222": [2.32, 1.4, 0.98, 0.98, 0.97, 0.97, 0.97]}}}, "hydrogen's_vibrations_in_r²SCAN": {"moving_atoms_with_all_others_held": ["H222"], "harmonic_modes_per_cm": {"start": [880, 988, 3354], "top": ["437i", 1442, 1866], "end": [332, 1000, 3569]}, "zero_point_energy_to_add_eV": {"barrier": {"H": -0.119, "D": -0.084}, "reverse_barrier": {"H": -0.099, "D": -0.07}, "reaction_energy": {"H": -0.02, "D": -0.014}}}, "rates": {"about": "Estimates as (kT/h) exp(−barrier/kT), with any zero-point term above, and with no entropy or tunnelling. They are for atoms that already lie as at that end, so the supply of a reactant isn't in them. A barrier under 0.15 eV has none, nor has a path with no top between its ends, or an end that is held or that lies over a dip. The isotope ratio is from the harmonic partition functions of the modes above. An error of 0.1 eV is a factor of 18 at 125 °C, and of 6 at 400 °C.", "forward at 125 °C": {"log10_per_second": {"HISS": 10.8}, "rate_over_that_with_D_for_every_moving_H": 3.0}, "forward at 400 °C": {"log10_per_second": {"HISS": 11.9}, "rate_over_that_with_D_for_every_moving_H": 2.1}, "reverse at 125 °C": {"log10_per_second": {"HSE06": -12.2, "HISS": -13.4, "r²SCAN": -11.9}, "spread_in_decades": 1.5, "rate_over_that_with_D_for_every_moving_H": 2.9}, "reverse at 400 °C": {"log10_per_second": {"HSE06": -1.7, "HISS": -2.4, "r²SCAN": -1.5}, "spread_in_decades": 0.9, "rate_over_that_with_D_for_every_moving_H": 2.1}}, "electrons_in_HSE06": {"gap of SnO, eV": 0.24, "start": {"iao_charges": {"H222": 0.41, "O189": -0.73, "O209": -0.96}}, "top": {"iao_charges": {"H222": 0.37, "O189": -0.8, "O209": -0.91}}, "end": {"iao_charges": {"H222": 0.42, "O189": -0.92, "O209": -0.79}}}, "ends_in_HSE06": {"start": [{"atom": "H222", "bonds_angstrom": {"O189": 0.978}}, {"atom": "O189", "bonds_angstrom": {"H222": 0.978, "Al99": 1.846, "Al142": 2.023, "Al131": 2.053}, "bond_angles_degrees": [87.8, 97.6, 102.5, 103.7, 109.4, 147.7]}, {"atom": "O209", "bonds_angstrom": {"Al131": 1.686, "Al130": 1.733}, "bond_angles_degrees": [144.2]}], "end": [{"atom": "H222", "bonds_angstrom": {"O209": 0.967}}, {"atom": "O189", "bonds_angstrom": {"Al99": 1.755, "Al131": 1.772, "Al142": 1.95}, "bond_angles_degrees": [96.7, 118.5, 144.8]}, {"atom": "O209", "bonds_angstrom": {"H222": 0.967, "Al131": 1.825, "Al130": 1.874}, "bond_angles_degrees": [105.9, 122.3, 131.7]}]}, "near_atoms_in_HSE06_angstrom": {"start": {"H222": [-0.55, -0.31, 0.12], "O189": [0.08, -0.75, 0.72], "O209": [1.09, 1.05, -0.74], "Al131": [1.48, -0.59, -0.77], "Al99": [0.39, 0.56, 1.99], "Al130": [-0.19, 2.19, -0.46], "O203": [-0.19, 2.15, 1.46], "O179": [0.57, -1.68, -1.7], "O196": [-1.83, 1.59, -0.72], "Al142": [-1.08, -1.96, 1.85], "O186": [-2.6, -1.1, 1.13], "Al136": [-0.63, -2.77, -1.18], "O151": [-0.6, -0.58, 3.02], "O216": [3.14, -1.05, -0.14], "O184": [2.02, 0.78, 2.57], "O178": [-0.87, -3.31, 0.54], "O215": [-2.42, -2.28, -1.45], "Al114": [-3.41, -1.24, -0.47], "O160": [1.67, -3.47, 0.33], "O174": [0.03, 3.74, -1.14], "O149": [0.46, -3.05, 2.85], "Sn44": [1.92, 2.12, -4.54], "O200": [3.38, 4.21, -0.41]}, "top, those over 0.1 Å from the start": {"H222": [0.0, 0.0, 0.0], "O189": [0.21, -0.77, 0.76], "O209": [0.74, 0.85, -0.8], "Al131": [1.49, -0.72, -0.78], "Al130": [-0.31, 2.23, -0.45], "O179": [0.62, -1.8, -1.75], "O196": [-1.97, 1.86, -0.78]}, "end, those over 0.1 Å from the start": {"H222": [1.63, 1.61, -1.41], "O189": [0.31, -0.82, 0.84], "O209": [1.04, 1.07, -0.88], "Al131": [1.34, -0.71, -0.6], "Al130": [-0.38, 2.19, -0.39], "O196": [-1.97, 1.69, -0.78], "Al142": [-1.03, -1.89, 1.77], "O160": [1.73, -3.59, 0.33], "O200": [3.26, 4.17, -0.38]}}, "run_times": ["r²SCAN relaxation in our DFT code (221 atoms): 80 s on 16 vCPUs (AMD EPYC).", "r²SCAN single point with a search for lower states in our DFT code, 4 runs (221 to 222 atoms): 106 to 277 s each on 16 vCPUs (AMD EPYC, Intel Xeon).", "sketches of the reaction's routes from a model of springs: 5 s on 2 vCPUs (AMD EPYC).", "searches for saddles and their ends with a learned potential, and not DFT (222 atoms): 18 s on one shared H100.", "r²SCAN single point in our DFT code, 3 runs (222 atoms): 39 to 81 s each on 16 vCPUs (AMD EPYC, AMD EPYC 9755).", "r²SCAN relaxation of a reaction's end in our DFT code, 4 runs (222 atoms): 142 to 504 s each on 16 vCPUs (AMD EPYC, Intel Xeon).", "r²SCAN elastic band in our DFT code (222 atoms): 1,472 s on 16 vCPUs (Intel Xeon).", "HSE06 relaxation in our DFT code (221 atoms): 338 s on 16 vCPUs (AMD EPYC).", "HSE06 single point with a search for lower states in our DFT code (221 atoms): 36 s on one H200.", "HSE06 relaxation of a reaction's end in our DFT code (222 atoms): 1,271 s on 16 vCPUs (Intel Xeon).", "HSE06 relaxation of a reaction's end in our DFT code (222 atoms): 17 s on one H100.", "HSE06 elastic band in our DFT code (222 atoms): 96 s on one H100.", "HSE06 single point with a search for lower states in our DFT code, 3 runs (222 atoms): 34 to 36 s each on one H100.", "HISS single point with a search for lower states in our DFT code, 3 runs (222 atoms): 50 to 54 s each on one H100.", "HISS single point with a search for lower states in our DFT code (221 atoms): 60 s on one H200.", "r²SCAN displacements of hydrogen in our DFT code, 3 runs (222 atoms): 222 to 356 s each on 16 vCPUs (Intel Xeon)."]}